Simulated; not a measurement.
{"formula": "Cs2ZnRu(CN)6", "space_group": "Fm-3m", "property": "electric field gradients and quadrupole couplings", "method": {"name": "r²SCAN", "program": "dft", "known_error": "In our tests on 74 crystals, 83 quadrupole couplings of various elements lay typically 10% from the measured ones, and within 25% four times in five, though small ones can be far off."}, "notes": ["The gradients are for atoms at rest. Vzz is the tensor's principal value of largest size. A coupling is the size of eQVzz/h, for the isotope's tabulated quadrupole moment Q (Stone, IAEA, INDC(NDS)-0833, 2021).", "The remaining notes are on the crystal's structure and ground state.", "The gap in r²SCAN is typically 20 to 30% too narrow, by our tests."], "structure": {"cell": {"a": 10.602}, "sites": [["Cs", "8c", 0.25, 0.25, 0.25], ["Zn", "4a", 0, 0, 0], ["Ru", "4b", 0.5, 0.5, 0.5], ["C", "24e", 0.3102, 0, 0], ["N", "24e", 0.2002, 0, 0]], "relaxed_in": "r²SCAN", "starting_structure": "a calculated one from the Materials Cloud three-dimensional crystals database, as copied in the data set Massive Atomic Diversity"}, "values": {"sites": {"Cs": {"Vzz_1e21_V_per_m2": 0.0}, "Zn": {"Vzz_1e21_V_per_m2": 0.0}, "Ru": {"Vzz_1e21_V_per_m2": 0.0}, "C": {"Vzz_1e21_V_per_m2": -6.07, "asymmetry": 0.0}, "N": {"Vzz_1e21_V_per_m2": -5.85, "asymmetry": 0.0, "Vzz_axis": "along ⟨100⟩ (towards a neighbouring C)", "isotope": "14N", "quadrupole_coupling_size_MHz": 2.89, "highest_NQR_line_MHz": 2.17}}}, "ground_state": {"method": "r²SCAN", "program": "dft", "energy_above_hull_meV_per_atom": 0, "magnetic_order": "none"}, "notes_on_the_results": {"notes": ["Among the atoms of N, Vzz lies along 3 different directions.", "By Löwdin's projections, N's p orbital along the axis of Vzz holds 1.49 electrons, and the two across it 1.22 each on average. These counts move charge from anions to cations, so they compare only between sites with like neighbours, and to about 0.03 electron. In our tests such counts followed large changes of a gradient, but not always those of about 10%."]}, "run_times": {"this_property": ["r²SCAN single point with electric field gradients (16 atoms, 5×5×5 k-mesh): 15 s on 4 vCPUs (AMD EPYC).", "r²SCAN single point (16 atoms, 5×5×5 k-mesh): 8 s on 4 vCPUs (AMD EPYC).", "Together these used 92 vCPU-seconds."]}}